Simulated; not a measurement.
{"property": "how strain changes a point defect's energies", "host": "zircon-type HfSiO4", "formula": "HfSiO4", "defect": "Ti on a site of Hf paired with Y on a site of Hf", "symbol": "Ti_Hf–Y_Hf", "method": "Plane-wave PAW DFT, in a supercell of 180 sites with one k-point away from Γ, Gaussian smearing of 0.01 eV and no symmetry, at 0 K and without vibrations, dispersion or spin–orbit coupling. Each charge starts from its own lowest site, structure and spin, which a search of many sites, rebonded shapes and random moves had found in r²SCAN and HSE06, without strain and with an older build. HSE06 relaxed the atoms to 0.005 eV/Å without strain, and to 0.01 at each strain of the series. DD-r²SCAN, r²SCAN and HSEsol each moved the atoms again, without strain. Each method has its own lattice and elastic constants, and its cutoff's middle is 510 eV in HSE06, 570 eV in DD-r²SCAN, 570 eV in r²SCAN and 570 eV in HSEsol. DD-r²SCAN is a dielectric-dependent global hybrid on r²SCAN, whose 26.9% of exact exchange is the inverse of r²SCAN's optical permittivity. Each relaxed cell was searched for lower electronic states, with an open shell's net spin held. A strained one starts from the unstrained structure and magnetic order, so another form may come lower under strain. Dipoles come from the stress less the perfect supercell's, averaged over the defect's own symmetry. Charged formation energies have Kumagai and Oba's correction, with r²SCAN's static permittivity and its slope in the strain. Their dipoles take the band edge's own slope, in place of the program's estimated offset.", "known_error": "Against measurements, and as a share of their mean size, HSE06 missed the volumes of 12 dopants in Si, Ge, GaAs and diamond by 20% on average, the pressure shifts of 16 levels in Si, Ge, GaAs and InP by 19%, and the traceless dipoles of 6 defects in Si and diamond by 26%, with every clear sign right. Most of those levels' shifts are largely the band's own. No other host was checked, and so no oxide or nitride.", "definitions": "Strain and stress are positive in tension. The conventional cell's a lies along x and its b in the plane of x and y, and tensors are listed as xx, yy, zz, yz, xz and xy. The elastic dipole is minus the formation energy's slope in the strain, with the atoms' chemical potentials fixed. The relaxation volume is that energy's slope in the pressure, where 1 Å³ is 6.24 meV/GPa. It's the crystal's change of volume at a fixed number of sites. An atom's listed neighbours are only its nearest, and may leave out bonds that are over about a tenth longer. A charged defect's values depend on where its electrons go, and have the Fermi level tied to the valence band's top unless they name the conduction band. Where a strain splits either edge, dipoles and slopes take its mean, while the series takes the highest valence state and the lowest conduction one. Under biaxial strain the crystal is a film on the named plane with a free face, and under uniaxial stress a bar along the named direction with free sides, both by linear elasticity. Slopes are for the printed orientation under each equivalent plane or direction. The series takes at each sign the one that lowers the energy most, as if the defect could turn. Each charge is oriented and turned by itself, so the difference of two charges' printed slopes needn't be a level's. The values hold only for the printed form and its copies under the host's symmetry. Any form on an unlike site or along an unlike bond wasn't strained, though it can lie close in energy and have slopes of the other sign.", "notes": ["By the search it can also take the charge -3 and -2, at which it wasn't strained.", "All the methods share a supercell and k-point that needn't have the host's symmetry. Where an unpaired electron has nearly equal orbitals to choose from, that can pick one or turn the dipole.", "r²SCAN has no value for the charge +1, since an atom moved 0.36 Å from HSE06's structure.", "r²SCAN has no value for the charge 0, since its spin was shared out differently."], "host_crystal": {"space_group": "I4_1/amd", "a_b_c_Å": {"HSE06": [6.591, 6.591, 5.958], "DD-r²SCAN": [6.552, 6.552, 5.937], "r²SCAN": [6.581, 6.581, 5.971], "HSEsol": [6.547, 6.547, 5.927]}, "volume_per_atom_Å3": {"HSE06": 10.78, "DD-r²SCAN": 10.62, "r²SCAN": 10.78, "HSEsol": 10.58}, "bulk_modulus_GPa": {"HSE06": 231, "DD-r²SCAN": 248, "r²SCAN": 235, "HSEsol": 244}, "elastic_constants_in_HSE06_GPa": {"C11": 438, "C12": 66, "C13": 155, "C33": 507, "C44": 116, "C66": 53}, "band_gap_eV": {"HSE06": 7.24, "DD-r²SCAN": 8.67, "r²SCAN": 5.99, "HSEsol": 7.25}, "gap_under_pressure_meV_per_GPa": {"HSE06": 24.6, "DD-r²SCAN": 24.3, "r²SCAN": 24.8, "HSEsol": 22.5}, "dipole_to_add_per_unit_charge_for_the_conduction_band_in_HSE06_eV": [5.8, 5.8, 5.3, 0.0, 0.0, 0.0]}, "states": [{"charge": 1, "net_spin_μB": 2, "structure_in_HSE06": {"point_group_within_0.04_Å": "1", "in_words": "One Ti has 7 O at 1.89 to 2.11 Å, and lies 0.28 Å from a site of Hf, which in the perfect crystal has 8 neighbours at a mean 2.19 Å. One Y has 8 O at 2.21 to 2.47 Å and 2 Si at 3.00 to 3.03 Å, and lies on a site of Hf, which in the perfect crystal has 8 neighbours at a mean 2.19 Å. The host's other largest moves are O by 0.60 Å, O by 0.44 Å and O by 0.40 Å. The largest moments, in μB, are 0.52 on O, 0.49 on O, 0.40 on O and 0.38 on O.", "nearest_atoms_Å": ["Ti -1.59 0.06 0.87", "Y 1.59 -0.06 -0.87", "O 0.28 -0.03 1.17", "O -1.68 1.94 0.25", "O -1.70 1.13 2.56", "O -3.66 -0.04 0.99", "O -1.70 -1.83 -0.03", "O -1.70 -1.27 2.50", "O -0.86 -0.17 -1.10", "O 1.57 -2.23 -0.46", "O 1.58 2.12 -0.45", "O 3.77 -0.05 -1.24", "O 2.81 -0.06 1.13", "O 1.55 1.19 -2.85", "O 1.57 -1.31 -2.85", "Si 1.60 -0.06 -3.87", "Si 1.59 -0.05 2.16", "O -3.24 0.21 -1.67", "O -4.94 1.11 -2.78"]}, "Bader_charges_and_volumes_in_HSE06": "Ti +2.50 e and 6.8 Å³; Y +2.33 e and 11.3 Å³; the perfect host's Hf +2.85 e and 9.4 Å³; the perfect host's O -1.54 e and 13.1 Å³; the perfect host's Si +3.30 e and 2.8 Å³", "elastic_dipole_eV": {"HSE06": [3.6, 5.4, 13.1, 0.6, 0.4, 0.7], "DD-r²SCAN": [4.1, 5.7, 13.9, 0.5, 1.3, 0.4], "HSEsol": [3.0, 4.7, 12.5, 0.6, 0.4, 0.7]}, "relaxation_volume_Å3": {"HSE06": 4.4, "DD-r²SCAN": 4.5, "HSEsol": 3.8}, "relaxation_volume_with_the_Fermi_level_at_the_conduction_band_Å3": {"HSE06": 8.4, "DD-r²SCAN": 8.4, "HSEsol": 7.4}, "slopes_of_the_formation_energy": {"meV_per_%_of_biaxial_strain": {"(0 0 1)": {"HSE06": -10, "DD-r²SCAN": -13, "HSEsol": 0}}, "meV_per_%_of_strain_under_uniaxial_stress": {"[1 0 0]": {"HSE06": 5, "DD-r²SCAN": 3, "HSEsol": 9}, "[0 1 0]": {"HSE06": -14, "DD-r²SCAN": -15, "HSEsol": -9}}}}, {"charge": 0, "net_spin_μB": 1, "structure_in_HSE06": {"point_group_within_0.04_Å": "1", "in_words": "One Ti has 7 O at 1.96 to 2.17 Å, and lies 0.16 Å from a site of Hf, which in the perfect crystal has 8 neighbours at a mean 2.19 Å. One Y has 8 O at 2.20 to 2.43 Å and 2 Si at 3.00 to 3.01 Å, and lies on a site of Hf, which in the perfect crystal has 8 neighbours at a mean 2.19 Å. The host's other largest moves are O by 0.37 Å. The largest moments, in μB, are 0.48 on O and 0.39 on O.", "nearest_atoms_Å": ["Ti -1.64 0.05 0.81", "Y 1.64 -0.05 -0.81", "O -1.65 1.94 0.27", "O 0.28 -0.01 1.20", "O -3.64 -0.03 1.11", "O -1.57 -1.84 0.04", "O -1.69 1.15 2.57", "O -1.68 -1.26 2.53", "O -0.67 -0.19 -1.12", "O 3.81 -0.04 -1.20", "O 1.61 -2.23 -0.42", "O 1.60 2.14 -0.42", "O 2.83 -0.04 1.18", "O 1.59 1.20 -2.80", "O 1.61 -1.30 -2.81", "Si 1.62 -0.05 -3.82", "Si 1.57 -0.04 2.19"]}, "Bader_charges_and_volumes_in_HSE06": "Ti +2.51 e and 6.9 Å³; Y +2.32 e and 11.1 Å³", "elastic_dipole_eV": {"HSE06": [3.8, 1.4, 8.4, 0.5, 1.2, -1.0], "DD-r²SCAN": [6.4, 0.9, 7.8, 0.0, 0.4, 0.0], "HSEsol": [3.1, 1.1, 7.3, 0.6, 0.9, -1.0]}, "relaxation_volume_Å3": {"HSE06": 2.7, "DD-r²SCAN": 3.0, "HSEsol": 2.2}, "slopes_of_the_formation_energy": {"meV_per_%_of_biaxial_strain": {"(0 0 1)": {"HSE06": -1, "DD-r²SCAN": -25, "HSEsol": 2}}, "meV_per_%_of_strain_under_uniaxial_stress": {"[1 0 0]": {"HSE06": -13, "DD-r²SCAN": -41, "HSEsol": -10}, "[0 1 0]": {"HSE06": 12, "DD-r²SCAN": 17, "HSEsol": 12}}}}, {"charge": -1, "net_spin_μB": 0, "structure_in_HSE06": {"point_group_within_0.1_Å": "m", "in_words": "One Ti has 5 O at 1.97 to 2.08 Å and 3 O at 2.24 to 2.36 Å, and lies on a site of Hf, which in the perfect crystal has 8 neighbours at a mean 2.19 Å. One Y has 8 O at 2.22 to 2.41 Å and 2 Si at 3.00 to 3.01 Å, and lies on a site of Hf, which in the perfect crystal has 8 neighbours at a mean 2.19 Å.", "nearest_atoms_Å": ["Ti -1.61 0.00 0.75", "Y 1.61 0.00 -0.75", "O 0.29 0.00 1.26", "O -1.67 2.01 0.34", "O -1.67 -2.00 0.34", "O -0.60 0.00 -1.05", "O -3.65 0.00 1.16", "O 1.64 -2.19 -0.35", "O 1.64 2.19 -0.35", "O 3.81 0.01 -1.13", "O -1.67 -1.21 2.63", "O -1.68 1.21 2.63", "O 2.84 0.00 1.25", "O 1.63 1.26 -2.75", "O 1.62 -1.26 -2.75", "O -2.96 0.00 -1.19", "Si 1.64 0.00 -3.75", "Si 1.58 0.00 2.25"]}, "Bader_charges_and_volumes_in_HSE06": "Ti +2.51 e and 7.0 Å³; Y +2.32 e and 11.0 Å³", "elastic_dipole_eV": {"HSE06": [2.7, 2.8, 4.7, 0.0, -0.1, 0.0], "DD-r²SCAN": [2.9, 2.9, 5.0, 0.0, 0.0, 0.0], "r²SCAN": [3.8, 4.0, 5.9, 0.0, 0.0, 0.0], "HSEsol": [2.4, 2.6, 4.3, 0.0, -0.1, 0.0]}, "relaxation_volume_Å3": {"HSE06": 2.2, "DD-r²SCAN": 2.2, "r²SCAN": 3.0, "HSEsol": 1.9}, "relaxation_volume_with_the_Fermi_level_at_the_conduction_band_Å3": {"HSE06": -1.7, "DD-r²SCAN": -1.7, "r²SCAN": -1.0, "HSEsol": -1.7}, "slopes_of_the_formation_energy": {"meV_per_%_of_biaxial_strain": {"(0 0 1)": {"HSE06": -26, "DD-r²SCAN": -27, "r²SCAN": -41, "HSEsol": -24}}, "meV_per_%_of_strain_under_uniaxial_stress": {"[1 0 0]": {"HSE06": -12, "DD-r²SCAN": -12, "r²SCAN": -19, "HSEsol": -10}, "[0 1 0]": {"HSE06": -13, "DD-r²SCAN": -13, "r²SCAN": -20, "HSEsol": -12}}}}], "levels": [{"transition": "(+1/0)", "above_the_valence_band_eV": {"HSE06": 0.47, "DD-r²SCAN": 1.09, "HSEsol": 0.42}, "growth_of_its_distance_from_the_valence_band_meV_per_GPa": {"HSE06": -11, "DD-r²SCAN": -10, "HSEsol": -10}, "growth_of_its_distance_from_the_conduction_band_meV_per_GPa": {"HSE06": 35, "DD-r²SCAN": 34, "HSEsol": 33}}, {"transition": "(0/-1)", "above_the_valence_band_eV": {"HSE06": 0.49, "DD-r²SCAN": 1.19, "HSEsol": 0.45}, "growth_of_its_distance_from_the_valence_band_meV_per_GPa": {"HSE06": -3, "DD-r²SCAN": -5, "HSEsol": -2}, "growth_of_its_distance_from_the_conduction_band_meV_per_GPa": {"HSE06": 28, "DD-r²SCAN": 29, "HSEsol": 24}}], "agreement_of_the_methods": "Each of the defect's volumes and slopes has 3 to 4 methods. Of the 18 that aren't close to zero, they differ on the sign of 1 (the biaxial slope for the charge 0 on (0 0 1)), and their range is a median 40% of the largest size. They agree on the order of the charges' volumes.", "series_in_HSE06": {"hydrostatic_pressure": {"volume_change_%": [-1.5, 0.0, 1.5], "pressure_GPa": [3.61, 0.0, -3.33], "band_gap_eV": [7.323, 7.238, 7.152], "charge_+1": {"change_in_formation_energy_meV": [90, 0, -102], "the_same_at_the_conduction_band_meV": [174, 0, -189], "mean_distance_from_Ti_to_its_7_nearest_O_Å": [2.026, 2.037, 2.048], "mean_distance_from_Y_to_its_8_nearest_O_Å": [2.304, 2.319, 2.334]}, "charge_0": {"change_in_formation_energy_meV": [52, 0, -64], "mean_distance_from_Ti_to_its_7_nearest_O_Å": [2.051, 2.059, 2.066], "mean_distance_from_Y_to_its_8_nearest_O_Å": [2.29, 2.304, 2.319]}, "charge_-1": {"change_in_formation_energy_meV": [43, 0, -54], "mean_distance_from_Ti_to_its_5_nearest_O_Å": [2.027, 2.041, 2.056], "mean_distance_from_Y_to_its_8_nearest_O_Å": [2.285, 2.299, 2.312]}, "(+1/0)_above_the_valence_band_eV": [0.434, 0.472, 0.509], "(0/-1)_above_the_valence_band_eV": [0.484, 0.492, 0.503], "notes": ["At +1.5%, the two levels of the charge 0 are in reverse order, so it isn't stable at any Fermi level there."]}, "biaxial_strain_on_(0 0 1)": {"strain_%": [-2.0, -1.0, 0.0, 1.0, 2.0], "stress_GPa": [-9.11, -4.33, 0.0, 3.88, 7.31], "volume_change_per_unit_strain": 1.39, "band_gap_eV": [7.374, 7.32, 7.238, 7.15, 7.062], "rise_of_the_valence_top_beyond_its_mean_slope_meV": [-2, 1, 0, 5, 11], "charge_+1": {"change_in_formation_energy_meV": [-19, 3, 0, -16, -51], "the_same_at_the_conduction_band_meV": [117, 85, 0, -104, -227], "mean_distance_from_Ti_to_its_7_nearest_O_Å": [2.022, 2.029, 2.037, 2.045, 2.055], "mean_distance_from_Y_to_its_8_nearest_O_Å": [2.296, 2.307, 2.319, 2.331, 2.343]}, "charge_0": {"change_in_formation_energy_meV": [-29, -7, 0, -7, -28], "mean_distance_from_Ti_to_its_7_nearest_O_Å": [2.043, 2.051, 2.059, 2.068, 2.077], "mean_distance_from_Y_to_its_8_nearest_O_Å": [2.284, 2.294, 2.304, 2.314, 2.325]}, "charge_-1": {"change_in_formation_energy_meV": [16, 15, 0, -41, -101], "mean_distance_from_Ti_to_its_5_nearest_O_Å": [1.999, 2.02, 2.041, 2.064, 2.089], "mean_distance_from_Y_to_its_8_nearest_O_Å": [2.279, 2.289, 2.299, 2.309, 2.319]}, "(+1/0)_above_the_valence_band_eV": [0.462, 0.462, 0.472, 0.48, 0.494], "(0/-1)_above_the_valence_band_eV": [0.537, 0.515, 0.492, 0.459, 0.42], "notes": ["At +1% and +2%, the two levels of the charge 0 are in reverse order, so it isn't stable at any Fermi level there."]}, "uniaxial_stress_along_[1 0 0]_unless_another_is_named": {"strain_%": [-1.0, 0.0, 1.0], "stress_GPa": [-4.05, 0.0, 3.74], "volume_change_per_unit_strain": 0.66, "band_gap_eV": [7.277, 7.238, 7.197], "charge_+1": {"direction": ["[1 0 0]", null, "[0 1 0]"], "change_in_formation_energy_meV": [-12, 0, -20], "the_same_at_the_conduction_band_meV": [27, 0, -61], "mean_distance_from_Ti_to_its_7_nearest_O_Å": [2.034, 2.037, 2.042], "mean_distance_from_Y_to_its_8_nearest_O_Å": [2.313, 2.319, 2.324]}, "charge_0": {"direction": ["[0 1 0]", null, "[1 0 0]"], "change_in_formation_energy_meV": [-17, 0, -17], "mean_distance_from_Ti_to_its_7_nearest_O_Å": [2.052, 2.059, 2.06], "mean_distance_from_Y_to_its_8_nearest_O_Å": [2.3, 2.304, 2.31]}, "charge_-1": {"direction": ["[1 0 0]", null, "[0 1 0]"], "change_in_formation_energy_meV": [7, 0, -20], "mean_distance_from_Ti_to_its_5_nearest_O_Å": [2.03, 2.041, 2.052], "mean_distance_from_Y_to_its_8_nearest_O_Å": [2.294, 2.299, 2.303]}, "(+1/0)_above_the_valence_band_eV": [0.467, 0.472, 0.474], "(0/-1)_above_the_valence_band_eV": [0.516, 0.492, 0.49]}}, "run_times": ["HSE06 relaxation and search for lower states of the perfect supercell, in the DFT code (180 atoms): 38 s on one H200.", "HSE06 relaxation and search for lower states, in the DFT code, 3 runs (180 atoms): 44 to 87 s each on one H100.", "HSE06 relaxations and searches for lower states under strain of the perfect supercell, in the DFT code, 4 runs (180 atoms): 69 to 143 s each on one H200.", "HSE06 relaxations and searches for lower states under strain, in the DFT code, 3 runs (180 atoms): 281 to 325 s each on one H100.", "DD-r²SCAN relaxation and search for lower states of the perfect supercell, in the DFT code (180 atoms): 55 s on one H200.", "DD-r²SCAN relaxation and search for lower states, in the DFT code, 3 runs (180 atoms): 72 to 125 s each on one H100.", "r²SCAN relaxation and search for lower states of the perfect supercell, in the DFT code (180 atoms): 201 s on 16 vCPUs (AMD EPYC).", "r²SCAN relaxation and search for lower states, in the DFT code, 3 runs (180 atoms): 345 to 979 s each on 16 vCPUs (Intel Xeon 6975P-C).", "HSEsol relaxation and search for lower states of the perfect supercell, in the DFT code (180 atoms): 69 s on one H100.", "HSEsol relaxation and search for lower states, in the DFT code, 3 runs (180 atoms): 68 to 85 s each on one H100."]}